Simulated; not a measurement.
{"formula": "MnCO3", "space_group": "R-3c", "property": "relaxed structure and ground state", "method": {"name": "PBE+U (U = 3.9 eV on Mn)", "program": "dft", "in_general": "The crystal is relaxed with density functional theory in a plane-wave PAW code, using PBE+U, with spin. That is PBE, a GGA functional, with Dudarev's U of 2.4 eV on V, 2.8 eV on Cr, 3.9 eV on Mn, 3.5 eV on Fe, 3.32 eV on Co, 6.2 eV on Ni, 4.38 eV on Mo and 6.2 eV on W. DFT starts from a learned potential's guess (PET-MAD or PET-OMat) where that lies near the starting structure, and from the starting structure too where the guess goes far. A few collinear magnetic orders are tried wherever a moment survives, and the relaxation keeps the starting symmetry unless such an order, or an order of the orbitals, lowers it. All this is at 0 K, for perfectly ordered crystals, without zero-point energy, spin–orbit coupling or long-range dispersion forces. Each U acts on the metal's d orbitals, made orthogonal to its neighbours' orbitals. The values are those that Wang et al. use (2021, Sci. Rep. 11, 15496), but we refitted V's, Cr's and Fe's to measured enthalpies, since theirs act on other orbitals and are too strong on these. With a U the d electrons can settle in several states. So where a magnetic ion's electrons have a choice of orbitals, or a magnet has little or no gap, the DFT code searches for the lowest state within the cell. Where its orbitals have less symmetry than the crystal, the atoms are free to follow.", "caveats": ["The reference energies of O₂, F₂, Cl₂ and each metal with a U, and most values of U, were fitted to measured formation enthalpies, which may have included this crystal's."]}, "values": {"volume_Å3_per_atom": 10.84, "density_g_per_cm3": 3.52, "formation_energy_eV_per_atom": -1.957, "band_gap_eV": 4.11, "least_direct_gap_eV": 4.53, "magnetic_order": "antiferromagnetic", "net_spin_moment_μB_per_formula_unit": 0.0, "largest_atomic_spin_moment_μB": 4.33}, "structure": {"cell": {"a": 4.847, "c": 15.974}, "sites": [["Mn", "6b", 0, 0, 0], ["C", "6a", 0, 0, 0.25], ["O", "18e", 0.2672, 0, 0.25]], "relaxed_in": "PBE+U (U = 3.9 eV on Mn)", "starting_structure": "a measured one from the Crystallography Open Database", "before_relaxation": {"space_group": "R-3c", "cell": {"a": 4.773, "c": 15.642}, "sites": [["Mn", "6b", 0, 0, 0], ["C", "6a", 0, 0, 0.25], ["O", "18e", 0.2695, 0, 0.25]]}}, "measured": ["Measured at an unlisted temperature: a = 4.773 Å and c = 15.642 Å (Maslen et al., Acta Crystallographica B, 1995; COD 2101387). The relaxed volume is 5.3% larger. In the measured cell, the relaxed fractional coordinates put every atom within 0.02 Å of its measured place."], "notes_on_the_results": {"notes": ["Relaxed MnCO₃: space group R-3c, 10 atoms in the primitive cell, 10.84 Å³ per atom, 3.52 g/cm³", "Neighbours: Mn has 6 O at 2.24 Å [MnO₆ octahedron]. C has 3 O at 1.30 Å. O has 1 C at 1.30 Å and 2 Mn at 2.24 Å. The shortest Mn–Mn distance is 3.86 Å.", "Formation energy: −1.957 eV per atom, from Mn's fitted energy, graphite (space group P6_3/mmc) and O₂'s fitted energy.", "Magnetism: antiferromagnetic, with no net moment. Spins are opposed in all of the Mn–Mn pairs at 3.86 Å and in none at 4.85 Å. The spins form alternating (001) layers, 2.7 Å apart. The moments within atomic spheres, whose radii are about 0.4 of each atom's shortest bond and so grow with it, are Mn ±4.33 μB.", "This is the lowest state found from six collinear starts. On the structure relaxed from parallel spins, rougher runs with fewer k-points give the states these energies in meV per Mn, by the share of Mn–Mn pairs that are opposed: this order (all at 3.86 Å and none at 4.85 Å), −9.1; 2/3 at 3.86 Å and 2/3 at 4.85 Å, −6.2; half at 3.86 Å and 2/3 at 4.85 Å, −5.5; 1/3 at 3.86 Å and 2/3 at 4.85 Å, −4.7; parallel, 0. With the full k-points, and relaxed only where that promised a gain, this state lies 9.1 meV per Mn below parallel spins. Relaxing this order promised next to no gain, so its structure is the one to which the parallel start relaxed. In the rougher runs, another order has nearly this one's energy, and a gap in PBE+U that is about 0.3 eV narrower. The list leaves out further states, from −4.6 up.", "Occupations of the d shells' natural orbitals, out of 1 for each spin, with U = 3.9 eV on Mn: Mn, majority 1.00 × 3, 0.99 × 2 and minority 0.08 × 2, 0.02, 0.01 × 2.", "Band gap (PBE+U): 4.11 eV, indirect, from the zone-boundary point k = (0.5, 0, 0.5) to a point near k = (0, 0, 0.97). The least direct gap is 4.53 eV, at the zone-boundary point k = (0.5, 0, 0.5). Here k is in the reciprocal axes of the conventional cell."]}, "run_times": {"this_calculation": ["PBE+U single point, 9 runs (spin-polarised): from 8 s (10 atoms, 4×4×4 k-mesh, light settings) to 25 s (10 atoms, 432 k-points) on 4 vCPUs, summing to 2.3 min.", "PBE+U relaxation (10 atoms, 108 k-points, spin-polarised, 5 steps): 36 s on 4 vCPUs (Intel Xeon).", "PBE+U single point with band energies (10 atoms, 432 k-points, bands at 140 k-points, spin-polarised): 4 s on 16 vCPUs (AMD EPYC).", "PBE+U single point with band energies (10 atoms, 432 k-points, bands at 40 k-points, spin-polarised): 24 s on 4 vCPUs (Intel Xeon).", "Together these used 14 vCPU-minutes."]}}